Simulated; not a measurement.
{"formula": "Sr2YPdO6", "space_group": "P2_1/c", "property": "magnetic moments under pressure", "method": {"name": "r²SCAN, from cells of slightly less and more volume with the shape and atoms relaxed, at 0 K", "program": "dft", "known_error": "In our tests of r²SCAN on three strongly magnetic metals, the net moment's fall with pressure was within 12% of the measured one in two of them, but three times too small in YFe₂, and in 29 crystals whose d ln m/d ln V was 1 or more, another meta-GGA found no magnetic order in half, and typically differed by a factor of two in the rest."}, "notes": ["The remaining notes are on the crystal's structure and ground state.", "Without a U, r²SCAN can turn an insulating oxide or halide with moments into a metal.", "r²SCAN can give a metal moments that are too large, or that the real one lacks, and can choose the wrong order."], "values": {"log_moment_slope_with_log_volume": 0.12, "hydrostatic_bulk_modulus_GPa": 143}, "structure": {"cell": {"a": 5.773, "b": 5.802, "c": 9.964, "beta": 124.94}, "sites": [["Sr", "4e", 0.2588, 0.0345, 0.751], ["Y", "2a", 0, 0, 0], ["Pd", "2d", 0.5, 0, 0.5], ["O", "4e", 0.1941, 0.0158, 0.2647], ["O", "4e", 0.2668, 0.7018, 0.0373], ["O", "4e", 0.3399, 0.2278, 0.0381]], "relaxed_in": "r²SCAN", "starting_structure": "a calculated one from the Alexandria database"}, "ground_state": {"method": "r²SCAN", "program": "dft", "energy_above_hull_meV_per_atom": 56, "magnetic_order": "ferromagnetic"}, "notes_on_the_results": {"notes": ["With 2% less and more volume (steps of 0.02 in ln V), and the shape and atoms relaxed, in the same magnetic order, the pressure changes by +2.99 and −2.73 GPa, which is a bulk modulus of 143 GPa. Each 1% of volume changes a by 0.31%, b by 0.37% and c by 0.31%, and the angles too.", "The integral of the spin density's size, which is 0.11 μB per atom, changes by −0.24% when squeezed and by +0.25% when stretched, so d ln m/d ln V is 0.12. The net moment doesn't change."]}, "run_times": {"this_property": ["r²SCAN relaxation in a fixed cell, 9 runs (20 atoms, 350 k-points, spin-polarised): from 37 s (1 step) to 92 s (4 steps) on 16 vCPUs, summing to 9.2 min."]}}